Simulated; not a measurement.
{"formula": "C2H5IN6PbS", "space_group": "P2_1/c", "property": "band gap under pressure", "method": {"name": "r²SCAN+rVV10, from cells of slightly less and more volume with the shape and atoms relaxed, at 0 K", "program": "dft", "known_error": "In our tests of r²SCAN on nine mostly stiff crystals without moments, the gap's dE/d ln V was on average 1.0 eV from the measured one and its dE/dP 7 meV per GPa, though a soft crystal's error per GPa can be many times that."}, "notes": ["Its molecules, chains or layers are only weakly bound to one another, so the modulus, and any slope per GPa, is rough.", "The slopes leave out spin–orbit coupling, which can change them.", "The remaining notes are on the crystal's structure and ground state.", "Without spin–orbit coupling, the gap in r²SCAN+rVV10 of a halide of Tl or Pb is typically about 10% too narrow.", "With spin–orbit coupling a gap in r²SCAN+rVV10 is usually too narrow, so it needn't be nearer the real one than the gap without."], "caution": "Some of these results are doubtful; see the notes after them.", "values": {"gap_slope_with_pressure_meV_per_GPa": -37.0, "gap_slope_with_log_volume_eV": 0.8, "least_direct_gap_slope_with_log_volume_eV": 0.73, "hydrostatic_bulk_modulus_GPa": 21.6}, "structure": {"cell": {"a": 10.174, "b": 11.597, "c": 7.673, "beta": 106.68}, "sites": [["Pb", "4e", 0.1493, 0.159, 0.4263], ["C", "4e", 0.1056, 0.7373, 0.9229], ["C", "4e", 0.2493, 0.6076, 0.8789], ["N", "4e", 0.0604, 0.6343, 0.9523], ["N", "4e", 0.1522, 0.5523, 0.9271], ["N", "4e", 0.2257, 0.7223, 0.8753], ["N", "4e", 0.3054, 0.6959, 0.3191], ["N", "4e", 0.3544, 0.0589, 0.3151], ["N", "4e", 0.3639, 0.5611, 0.8506], ["H", "4e", 0.3386, 0.0734, 0.1789], ["H", "4e", 0.2433, 0.6268, 0.2719], ["H", "4e", 0.3812, 0.6681, 0.4304], ["H", "4e", 0.4457, 0.0951, 0.3837], ["H", "4e", 0.412, 0.6094, 0.7756], ["S", "4e", 0.032, 0.6315, 0.436], ["I", "4e", 0.3623, 0.1225, 0.8366]], "relaxed_in": "r²SCAN+rVV10", "starting_structure": "a measured one from the Crystallography Open Database"}, "ground_state": {"method": "r²SCAN+rVV10", "program": "dft", "energy_above_hull_meV_per_atom": 256, "band_gap_eV": 3.31, "band_gap_with_spin_orbit_eV": 2.92, "magnetic_order": "none"}, "notes_on_the_results": {"notes": ["With 2% less and more volume (steps of 0.02 in ln V), and the shape and atoms relaxed, the pressure changes by +0.46 and −0.40 GPa, which is a bulk modulus of 21.6 GPa. Each 1% of volume changes a by 0.19%, b by 0.35% and c by 0.44%, and the angles too.", "The r²SCAN+rVV10 gap changes by −18 meV when squeezed and by +14 meV when stretched, so dE/d ln V is 0.80 eV and dE/dP is −37.0 meV per GPa.", "The least direct gap changes by −16 meV when squeezed and by +13 meV when stretched, so its dE/d ln V is 0.73 eV and its dE/dP is −33.8 meV per GPa.", "A slope of under 1 eV in the volume is within the method's error, so even its sign is unsure.", "The remaining notes are on the crystal's structure and ground state.", "The ground state's band edges weren't searched for again with spin–orbit coupling, so its gap with that may be too wide."]}, "run_times": {"this_property": ["r²SCAN+rVV10 relaxation in a fixed cell, 7 runs (64 atoms, 48 k-points): from 18 s (1 step) to 3.8 min (10 steps) on 16 vCPUs, summing to 12 min.", "r²SCAN+rVV10 single point with band energies, 3 runs (64 atoms, 12 k-points, bands at 24 k-points): 13 to 17 s each on 16 vCPUs (AMD EPYC), summing to 46 s.", "Together these used 3.5 vCPU-hours."]}}